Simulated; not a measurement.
{"formula": "C4H4O4", "space_group": "Pc", "property": "spin–orbit splittings at the band edges", "method": {"name": "r²SCAN with spin–orbit coupling", "program": "dft", "known_error": "In our tests on 11 semiconductors with no atom heavier than tellurium, r²SCAN's split-off energies were typically 5% under the measured ones (in Carrier and Wei, arXiv:cond-mat/0403409), while its gaps are usually too narrow, and its spin splittings have had only one test against measurement (Sakano et al., arXiv:1205.3005)."}, "notes": ["The bands, and so the gap, were made self-consistent with spin–orbit coupling, with no atom moved.", "Coordinates of k are in the reciprocal axes of the conventional cell.", "The remaining notes are on the crystal's structure and ground state.", "In a crystal of molecules, the gap in r²SCAN+rVV10 was typically 35 to 45% narrower than by G₀W₀ in our tests."], "values": {"r²SCAN_gap_without_the_coupling_eV": 3.17, "r²SCAN_gap_with_the_coupling_eV": 3.17, "valence_top_at": "Γ", "conduction_bottom_at": "zone-boundary point k = (0.5, 0.5, 0)", "valence_spin_splitting_meV": 0, "valence_spin_splitting_coefficient_α_eV_Å": "under 0.05", "conduction_spin_splitting_meV": 0, "conduction_spin_splitting_coefficient_α_eV_Å": "under 0.05"}, "structure": {"cell": {"a": 3.523, "b": 7.389, "c": 8.367, "beta": 99.68}, "sites": [["C", "2a", 0, 0.0276, 0], ["C", "2a", 0.0904, 0.3648, 0.0477], ["C", "2a", 0.1579, 0.1909, 0.0888], ["C", "2a", 0.8434, 0.4484, 0.906], ["H", "2a", 0.0116, 0.231, 0.5074], ["H", "2a", 0.2376, 0.4655, 0.1301], ["H", "2a", 0.3534, 0.1634, 0.201], ["H", "2a", 0.6974, 0.2139, 0.8119], ["O", "2a", 0.1319, 0.1222, 0.5711], ["O", "2a", 0.6625, 0.35, 0.7875], ["O", "2a", 0.7658, 0.0291, 0.8719], ["O", "2a", 0.8057, 0.3857, 0.3991]], "relaxed_in": "r²SCAN+rVV10", "starting_structure": "a measured one from the Crystallography Open Database"}, "ground_state": {"method": "r²SCAN+rVV10", "program": "dft", "energy_above_hull_meV_per_atom": 174, "magnetic_order": "none"}, "notes_on_the_results": {"notes": ["Without the coupling, neither edge is a threefold level that lies clear of the other bands, so no split-off energy is given.", "Spins at the valence edge: the band's two branches lie within 1 meV of each other. Near Γ they have no splitting that is linear in k, or one with a coefficient under 0.05 eV Å. The fit gives about 0.006, which is too small to be resolved here.", "Spins at the conduction edge: the band's two branches lie within 1 meV of each other. Near the zone-boundary point k = (0.5, 0.5, 0) they have no splitting that is linear in k, or one with a coefficient under 0.05 eV Å.", "The remaining notes are on the crystal's structure and ground state.", "Its volume ends 7% smaller than in the measured structure from which it began. The calculation leaves out thermal and zero-point expansion."]}, "run_times": {"this_property": ["r²SCAN single point (24 atoms, 40 k-points): 8 s on 4 vCPUs (AMD EPYC).", "r²SCAN single point (24 atoms, 180 k-points): 9 s on 16 vCPUs (AMD EPYC).", "r²SCAN single point with band energies, 2 runs (24 atoms, 40 k-points): 7 s (bands at 45 k-points) and 12 s (bands at 101 k-points) on 16 vCPUs (AMD EPYC).", "r²SCAN single point with band energies (24 atoms, 40 k-points, bands at 20 k-points): 9 s on 4 vCPUs (AMD EPYC).", "r²SCAN+SOC single point with band energies (24 atoms, 40 k-points, with a search for the band edges over many further k-points): 31 s on 16 vCPUs (AMD EPYC).", "Together these used 17 vCPU-minutes."]}}